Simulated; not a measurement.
{"formula": "CaFe4O6", "space_group": "Cmcm", "property": "refractive index and optical absorption", "method": {"name": "r²SCAN+U by independent particles, moved to HSE06's gap, without excitons, local fields, phonons or spin–orbit coupling", "program": "dft", "known_error": "We have no test on magnets, and in our tests on 54 other crystals with direct gaps over 1.2 eV, it missed the refractive index measured below the gap by 3% on average."}, "notes": ["Those differ slightly, which adds to the error of any difference between the runs, and can by itself fail a check.", "In a magnet one shift for all transitions is crude, and those within an ion's own shell, which colour many such crystals, are missing. Its magnetic order, with its orbitals, has less symmetry than the given structure, and so adds to any difference between polarisations. Domains, or warmth, would average that part out.", "The onsets share the error of HSE06's gap. In our tests on 44 magnetic insulators of 3d metals, HSE06 missed the measured gap, mostly an edge of absorption, by 0.7 eV on average, and was usually too wide.", "The remaining notes are on the crystal's structure and ground state.", "In our tests on oxides, the gap in r²SCAN with a U missed measured ones by 0.5 eV on average, and was about as often too wide as too narrow.", "r²SCAN+U can choose the wrong magnetic order, or give one to a crystal that really has none."], "caution": "Some of these results are doubtful; see the notes after them.", "structure": {"cell": {"a": 3.057, "b": 10.132, "c": 15.07}, "sites": [["Ca", "4c", 0, 0.163, 0.25], ["Fe", "8f", 0, 0.0905, 0.633], ["Fe", "8f", 0, 0.3609, 0.5439], ["O", "4a", 0, 0, 0], ["O", "4c", 0, 0.8326, 0.25], ["O", "8f", 0, 0.2888, 0.085], ["O", "8f", 0, 0.4591, 0.657]], "relaxed_in": "r²SCAN+U (U = 2.5 eV on Fe)", "starting_structure": "a measured one from the Crystallography Open Database"}, "values": {"refractive_index_at_long_wavelengths": 2.34, "electronic_permittivity": 5.46, "refractive_index_at_589_nm": 2.27, "refractive_index_at_589_nm_by_polarisation": {"along a": 2.45, "along b": 1.98, "along c": 2.36}, "birefringence_at_long_wavelengths": 0.13, "birefringence_at_589_nm": 0.48, "abbe_number": null, "onset_of_direct_absorption_at_1_per_μm_eV": 1.47, "onset_above_band_gap_eV": 0.0, "onset_of_direct_absorption_at_10_per_μm_eV": 1.57, "direct_absorption_at_589_nm_per_μm": 3.7, "efficiency_of_an_ideal_solar_cell_0.5_μm_thick_by_direct_absorption_percent": 29.0}, "ground_state": {"method": "r²SCAN+U", "program": "dft", "energy_above_hull_meV_per_atom": 22, "magnetic_order": "antiferromagnetic"}, "notes_on_the_results": {"notes": ["Every transition is moved up by 0.47 eV, which makes the least direct gap 1.47 eV, as in HSE06. That is also its band gap.", "The transition across r²SCAN+U's least direct gap is weak: its Kane energy 2|p|²/m is 0.02 eV, as a mean over polarisations (0.00 along a, 0.05 along b and 0.02 along c). Several states lie at each end, and the Kane energy is summed over those at one end. No transition at that point up to 3.0 eV higher has a mean Kane energy of 1 eV. But absorption is strong just above that gap, so the transition across the least direct gap doesn't describe the edge.", "Some polarisation reaches 1 per μm at 1.47 eV, and at 1.62 eV all of them do, a spread of 0.15 eV. By axis, it is first reached at 1.62 eV along a, 1.47 eV along b and 1.47 eV along c.", "Up to 8 eV, the mean ε₂, smoothed, has 6 peaks, of which the lowest in energy and the most prominent are 2.2 at 1.6 eV, 1.7 at 2.8 eV, 4.7 at 4.7 eV and 4.0 at 5.8 eV.", "Light of 589 nm lies above the direct gap, so the index there is the real part of a complex one, which we haven't tested and which can change fast with the wavelength. The mean index rises by 0.2330 from 656 to 486 nm, for an Abbe number of 5.4, which doesn't count, since the crystal absorbs at or near those wavelengths.", "Sunlight (AM1.5G) offers 30.1 mA/cm² above the band gap of 1.47 eV, of which a film 500 nm thick on a mirror, with no reflection at its front, absorbs 27.0. With only the radiative loss of a perfect absorber with that gap, a film's efficiency would be 29.0%.", "The order of its spins splits polarisations that the given structure makes alike, so the spread of the onsets is unsure, and the birefringence may owe something to that order.", "The remaining notes are on the crystal's structure and ground state.", "The lowest calculated mixture of competing phases rests on the fitted energy of Fe, with which that metal's compounds are usually off by 0.1 eV for each of its atoms, and seldom by over 0.3. Alloys and other metal-rich compounds of Fe are left out in r²SCAN+U, and one of them might lower the mixture.", "In its magnetic order, a distortion shifts atoms by up to 0.02 Å, which is averaged out in the structure that is given."]}, "run_times": {"this_property": ["HSE06 single point with band energies (44 atoms, 16 k-points, bands at 1 k-point, spin-polarised): 94 s on 32 vCPUs (AMD EPYC).", "PBEsol+U single point, 2 runs (44 atoms, 9 k-points, spin-polarised): 20 to 38 s each on 4 vCPUs (Intel Xeon).", "PBEsol+U search for the lowest filling of the orbitals (44 atoms, 9 k-points, spin-polarised, light settings): 65 s on 16 vCPUs (AMD EPYC).", "HSE06 single point with band energies (44 atoms, 16 k-points, bands at 1 k-point, spin-polarised): 14 min on 32 vCPUs (AMD EPYC).", "r²SCAN+U single point with independent-particle optics, 2 runs (44 atoms, 80 k-points, spin-polarised): 4.2 min (1 k-point for the optics, 154 empty bands) and 1.7 h (211 empty bands) on 16 vCPUs (AMD EPYC).", "Together these used 37 vCPU-hours."]}}